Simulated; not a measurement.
{"formula": "SrLa5F17", "space_group": "Cm", "property": "orbital make-up of the electronic states", "method": {"name": "r²SCAN, with Löwdin's projections of the states", "program": "our DFT code", "known_error": "In our tests on 61 crystals, our DFT code and VASP agreed within 0.05 eV on a centre and 1 point on a share nine times in ten, but another choice of orbitals often changes a share by 10 to 60% of itself, and typically moves a centre by 0.1 eV, or by 0.3 for an early metal's d and 0.7 for a metal's p."}, "notes": ["Our DFT code projects the states on free atoms' orbitals, made orthogonal by Löwdin's method, and our own script averages over energy, so counts and shares are approximate.", "A shell's centre is the mean energy of the middle 80% of its filled states, over all its element's atoms, and its marks are the means around their 10% and 90% points. Its count includes its share of the bonds, so a formally empty shell has one too.", "What a shell has below the lowest energy that is counted, as in the 2s bands of N, O and F, is left out, so its count can be short.", "Energies are from the valence-band top, and states are counted down to −12 eV. A shell may have gaps between its marks, so its centre is a mean and needn't be a level. Weight in a distant band can pull a mark far out, and the centre too.", "The shares of the highest filled and the lowest empty state are means over any states that are degenerate with them. Those within 0.3 eV can differ, since a flatter band nearby can outweigh that state.", "The rest of the states lies in shells that aren't named, such as most elements' outer s, or in no orbital, as between the atoms. Most metals' empty p shells aren't projected on, so their neighbours' counts and shares take in part of that weight.", "The empty d shell of Sr is projected on for the shares, and not for the counts.", "The d shells of Sr and La are wide enough to take in part of the neighbours' states, so their weight in the filled states can be too high.", "The f shell of La is empty in the free atom, so its count is mixed in from other states, and its weight in the filled states depends much on the projection.", "r²SCAN puts the empty f levels of La too low, so their share of the lowest empty states can be too high.", "The remaining notes are on the crystal's structure and ground state.", "The gap of a halide in r²SCAN is typically 25 to 35% too narrow, by our tests."], "values": {"filled_shells": {"La 5d": {"electrons_per_atom": 0.9, "centre_eV": -2.1, "lower_mark_eV": -2.9, "upper_mark_eV": -0.9}, "La 4f": {"electrons_per_atom": 0.2, "centre_eV": -1.31, "lower_mark_eV": -2.4, "upper_mark_eV": -0.4}, "F 2p": {"electrons_per_atom": 5.5, "centre_eV": -1.25, "lower_mark_eV": -2.5, "upper_mark_eV": -0.3}}, "shares_within_0.3_eV_of_the_valence_band_top_percent": {"F 2p": 97, "La 4f": 1, "La 5d": 1, "the rest": 2}, "shares_within_0.3_eV_of_the_conduction_band_bottom_percent": {"La 4f": 98, "La 5d": 1, "F 2p": 1}, "shares_of_the_highest_filled_state_percent": {"F 2p": 95, "La 4f": 1, "the rest": 4}, "shares_of_the_lowest_empty_state_percent": {"La 4f": 91, "La 5d": 4, "Sr 4d": 1, "F 2p": 1, "the rest": 2}}, "structure": {"cell": {"a": 7.11, "b": 12.585, "c": 7.345, "beta": 90.36}, "sites": [["Sr", "2a", -0.0013, 0, -0.0011], ["La", "2a", 0.3422, 0, 0.4693], ["La", "4b", 0.006, 0.3367, 0.9632], ["La", "4b", 0.3191, 0.3262, 0.4651], ["F", "2a", 0.0234, 0, 0.3502], ["F", "2a", 0.2686, 0, 0.783], ["F", "2a", 0.3804, 0, 0.1366], ["F", "2a", 0.6597, 0, 0.8869], ["F", "2a", 0.6791, 0, 0.4496], ["F", "4b", 0.0099, 0.3497, 0.6342], ["F", "4b", 0.1547, 0.163, 0.5162], ["F", "4b", 0.1725, 0.1732, 0.0171], ["F", "4b", 0.2997, 0.3619, 0.147], ["F", "4b", 0.3541, 0.3225, 0.7928], ["F", "4b", 0.4763, 0.1832, 0.3004]], "relaxed_in": "r²SCAN", "starting_structure": "a calculated one from the Alexandria database"}, "ground_state": {"method": "r²SCAN", "program": "our DFT code", "energy_above_hull_meV_per_atom": 28, "magnetic_order": "none"}, "run_times": {"this_property": ["Our DFT code, r²SCAN single point with density of states, 2 runs (23 atoms, 4×4×4 k-mesh, 648-point k-mesh for the density of states): 1.8 to 1.9 min each on 16 vCPUs (AMD EPYC).", "Of these, the runs added for the analysis of the shells (methods run: r²SCAN) used 31 vCPU-minutes.", "Of these, the runs added for the analysis of the band edges (methods run: r²SCAN) used 29 vCPU-minutes.", "A calculation may also rest on runs that weren't added for it."]}}